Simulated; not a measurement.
{"formula": "PrB3O6", "space_group": "C2/c", "property": "effective masses", "method": {"name": "r²SCAN without spin–orbit coupling or phonons, as the bare bands' conductivity masses, averaged over each edge's carriers at 300 K", "program": "Our DFT code and BoltzTraP2 26.3.1", "known_error": "We have no test with 4f electrons in the core, and in our tests against HSE06 with spin–orbit coupling, r²SCAN's mean masses were 8% off for the electrons of 12 semiconductors and 13% off for the holes of nine, which were mostly too light."}, "notes": ["A carrier's mass is the harmonic mean over directions.", "The distance to the next band is the least at one k-point, among the states within 0.1 eV of the edge.", "Real 4f levels, which are left out, can lie within the gap, and then take the place of a band edge.", "Coordinates of k are in the reciprocal axes of the conventional cell.", "The remaining notes are on the crystal's structure and ground state.", "Pr is calculated as trivalent, with its 4f electrons held in the core, so their moment and levels are left out. Its PAW file is pslibrary's, regenerated with an added f projector that was set by agreement with VASP.", "Pr's filled 4f level can really lie above the anions' bands, and narrow the gap greatly.", "The gap in r²SCAN is usually too narrow, unless a real 4f level lies inside it."], "structure": {"cell": {"a": 9.852, "b": 8.141, "c": 6.421, "beta": 126.71}, "sites": [["Pr", "4e", 0, 0.1981, 0.25], ["B", "4e", 0, 0.7787, 0.25], ["B", "8f", 0.2257, 0.4319, 0.0826], ["O", "8f", 0.1025, 0.3122, 0.9915], ["O", "8f", 0.1058, 0.1128, 0.7135], ["O", "8f", 0.2009, 0.414, 0.4998]], "relaxed_in": "r²SCAN", "starting_structure": "a measured one from the Crystallography Open Database"}, "values": {"electron_mass_mₑ": 2.4, "electron_masses_by_direction_mₑ": {"along b": 1.5, "at 7° from c": 2.1, "at 7° from the normal to the bc plane": 16}, "electron_density_of_states_mass_mₑ": 5.3, "effective_density_of_conduction_states_at_300_K_per_cm3": 3e+20, "conduction_bottom_at": "near k = (0, 0.41, 0)", "distance_to_the_next_conduction_band_eV": 0.29, "hole_mass_mₑ": 2.5, "hole_masses_by_direction_mₑ": {"normal to the bc plane": 1.2, "along c": 5.0, "along b": 6.4}, "hole_density_of_states_mass_mₑ": 4.2, "effective_density_of_valence_states_at_300_K_per_cm3": 2.2e+20, "valence_top_at": "near k = (0, 0.74, 0)", "distance_to_the_next_valence_band_eV": 0.14}, "ground_state": {"method": "r²SCAN", "program": "our DFT code", "energy_above_hull_meV_per_atom": 0, "magnetic_order_without_4f_moments": "none"}, "run_times": {"this_property": ["Our DFT code, r²SCAN single point with band energies, 5 runs (20 atoms, 48 k-points): from 7 s (bands at 74 k-points) to 20 s (bands at 289 k-points) on 16 vCPUs (AMD EPYC), summing to 64 s.", "Our DFT code, r²SCAN single point with band energies (20 atoms, 48 k-points, bands at 1 k-point): 10 s on 4 vCPUs (AMD EPYC).", "BoltzTraP2, band interpolation and Boltzmann transport (20 atoms, 5 bands, 575 irreducible k-points): 7 s on 4 vCPUs (Intel Xeon).", "Together these used 18 vCPU-minutes."]}}